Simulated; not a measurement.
{"formula": "Ni2HfGeO6", "space_group": "R3", "property": "magnetic ground state among collinear orders", "method": {"name": "r²SCAN+U (U = 2.4 eV on Ni)", "program": "dft", "known_error": "On oxides and halides with a U in our tests, it told rightly whether a magnet has a net moment or is an antiferromagnet in 158 of 184, missed measured ordered moments by 0.3 μB on average, and gave an order to 10 of 11 that really have none. Its competing phases and elements may have used any of our builds. Put on one zero, their energies agreed within 0.13 meV per atom in nine of ten, but about one magnetic run in fifty ended in another state."}, "notes": ["The moments are spins alone, and a site's is that within a sphere whose radius is about 0.4 of its atom's shortest bond.", "A label such as Ni1 counts that element's sites, in the structure's order.", "The values with spin–orbit coupling rest on a further run, with no atom moved and the spins started along c. All the others leave it out.", "In our tests on oxides of divalent Mn or Ni, the gap in r²SCAN with a U was mostly too narrow, by up to 1.8 eV."], "caution": "Some of these results are doubtful; see the notes after them.", "structure": {"cell": {"a": 5.088, "c": 13.811}, "sites": [["Ni", "3a", 0, 0, 0], ["Ni", "3a", 0, 0, 0.4951], ["Hf", "3a", 0, 0, 0.2031], ["Ge", "3a", 0, 0, 0.6987], ["O", "9b", 0.0331, 0.335, 0.7646], ["O", "9b", 0.0464, 0.6756, 0.272]], "relaxed_in": "r²SCAN+U (U = 2.4 eV on Ni)", "starting_structure": "a calculated one from the Alexandria database"}, "values": {"magnetic_order": "ferrimagnetic", "kind_of_order_is_decided_in_this_method": true, "net_moment_μB_per_formula_unit": 0.0, "site_moments_μB": {"Ni1": 1.67, "Ni2": -1.68}, "with_spin_orbit": {"sizes_of_spin_moments_μB": {"Ni": 1.67}}, "without_it_on_the_same_k_points": {"sizes_of_spin_moments_μB": {"Ni": 1.67}}, "list_of_orders": [{"order": "the ground state's order (spins opposed in all of the Ni1–Ni2 pairs at 3.69 Å and all at 3.77 Å)", "energy_meV_per_magnetic_atom": -8.1}, {"order": "spins opposed in none of the Ni1–Ni2 pairs at 3.69 Å and all at 3.77 Å", "energy_meV_per_magnetic_atom": -7.7}, {"order": "spins opposed in 2/3 of the Ni1–Ni2 pairs at 3.69 Å and 2/3 at 3.77 Å", "energy_meV_per_magnetic_atom": -5.3}, {"order": "spins opposed in 1/3 of the Ni1–Ni2 pairs at 3.69 Å and 2/3 at 3.77 Å", "energy_meV_per_magnetic_atom": -5.2}, {"order": "parallel spins", "energy_meV_per_magnetic_atom": 0}]}, "ground_state": {"method": "r²SCAN+U", "program": "dft", "energy_above_hull_meV_per_atom": 88}, "notes_on_the_results": {"notes": ["By their coarse meshes of k-points, the list's energies can be several meV off.", "Its opposed Ni moments are equal, as in an antiferromagnet, and it counts as ferrimagnetic only because no symmetry relates their sites. Spins are opposed in all of the Ni1–Ni2 pairs at 3.69 Å and in all at 3.77 Å.", "This is the lowest state found from nine collinear starts. The list's distances and energies, per Ni, are from rougher runs with fewer k-points, on the structure relaxed from parallel spins. With the two compared states relaxed and with the full k-points, this state lies 8.9 meV per Ni below parallel spins. The list leaves out further states, from −3.1 up."]}}